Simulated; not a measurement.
{"material": "amorphous Nb₀.₇Mg₀.₃O₂.₀₅ on 4H-SiC", "family": "amorphous insulators on GaN and silicon carbide", "design": {"channel": "4H-SiC", "host": "Nb", "guest": "Mg", "share": 0.3, "nitrogen": 0}, "what": "one periodic stack of amorphous Nb₀.₇Mg₀.₃O₂.₀₅ and 4H-SiC(0001), with two interfaces", "formula": "Mg9Nb22C120H24O76Si120", "method": "Quenched from the melt with the learned potential PET-MAD, and partly relaxed in r²SCAN with the channel's inner planes held. The barriers use this stack's line-up, HSE06 edges for the channel, and dielectric-dependent PBE0 edges for the vibrating glass. The channel is two mirrored halves, whose backs are capped with hydrogen and face each other across a gap.", "check_against_measurements": {"summary": "Barriers for holes were compared with 18 photoemission values from three groups, mostly of simple oxides on GaN. A change of insulator within one group's values was 0.63 eV off, against 1.03 eV for predicting no change, but among the metal oxides alone it was hardly better than predicting no change. Barriers for electrons failed the same check (1.6 eV off, no better than no change), and oxynitrides, the interface's own dipole and the other properties are unchecked.", "properties": {"barrier for holes": {"bar": "missed, with an error in a change of 0.63 eV, where 0.5 was allowed and predicting no change gives 1.03", "least_change_taken_as_resolved": "0.65 eV"}}, "failed": {"barrier for electrons": "an error in a change of 1.63 eV, against a bar of 0.50 and 1.60 for predicting no change"}}, "known_limit": "Against 12 measured cases on GaN and SiC, ten of this method's conduction edges were within about 0.8 eV, as often high as low. MgO's was about 3 eV too low, and that of an oxide of Al and Ti 1.5 eV too high. So a change in the barrier for electrons between insulators was no better than predicting none.", "caveats": ["By our own rule, a cell is partly crystallised if its cations' strongest Bragg peak is over half a perfect crystal's. Glassy ones have 0.15 to 0.4 of it, and some lie between.", "The hybrid's gaps of these glasses can miss those of real films by about 2 eV either way. Silica's is 9.9 eV against a measured 8.9 (Afanas'ev and Stesmans, 2000), and MgO's barriers on GaN are 2.3 eV for holes and 0.1 for electrons, against a measured 1.2 and 2.8 (Supardan and colleagues, 2019)."], "quench_ps": 13.8, "partly_crystallised": false, "strongest_bragg_peak_of_the_cations": 0.363, "barriers_ev": {"electrons": -0.573, "holes": 2.98}, "r2scan_gap_at_one_k_point_ev": 1.262, "largest_force_left_ev_angstrom": 0.102, "structure_from_learned_potential": {"lattice_angstrom": [[9.228, 5.328, 0.0], [-9.228, 5.328, 0.0], [0.0, 0.0, 46.152]], "sites_fractional": [["Si", 0.9954, 0.5023, 0.5943], ["Si", 0.1615, 0.8342, 0.5938], ["Si", 0.9966, 0.9999, 0.5938], ["Si", 0.1619, 0.3329, 0.5928], ["Si", 0.3288, 0.6643, 0.5941], ["Si", 0.3304, 0.1655, 0.5944], ["Si", 0.4917, 0.4982, 0.5933], ["Si", 0.6632, 0.8303, 0.5951], ["Si", 0.499, 0.0036, 0.5947], ["Si", 0.6618, 0.3332, 0.5944], ["Si", 0.8294, 0.6695, 0.5943], ["Si", 0.8309, 0.171, 0.5941], ["C", 0.1634, 0.6675, 0.5809], ["C", 0.3307, 0.9992, 0.5806], ["C", 0.1644, 0.1659, 0.5802], ["C", 0.3278, 0.4996, 0.5792], ["C", 0.4977, 0.8341, 0.5819], ["C", 0.4958, 0.3326, 0.5806], ["C", 0.662, 0.6652, 0.5804], ["C", 0.8291, 0.0004, 0.5812], ["C", 0.6641, 0.1681, 0.5801], ["C", 0.8289, 0.5013, 0.5809], ["C", 0.9962, 0.834, 0.5797], ["C", 0.9967, 0.3365, 0.5799], ["Si", 0.1661, 0.6666, 0.5396], ["Si", 0.3329, 0.9998, 0.5395], ["Si", 0.1665, 0.1663, 0.5394], ["Si", 0.3323, 0.5, 0.539], ["Si", 0.4999, 0.8337, 0.54], ["Si", 0.4992, 0.333, 0.5395], ["Si", 0.6661, 0.6665, 0.5395], ["Si", 0.8323, 0.9999, 0.5398], ["Si", 0.6663, 0.1669, 0.5394], ["Si", 0.8324, 0.5001, 0.5397], ["Si", 0.9993, 0.8335, 0.5392], ["Si", 0.9994, 0.3342, 0.5392], ["C", 0.1667, 0.5, 0.5257], ["C", 0.3333, 0.8333, 0.5257], ["C", 0.1667, 1.0, 0.5257], ["C", 0.3333, 0.3333, 0.5257], ["C", 0.5, 0.6667, 0.5257], ["C", 0.5, 0.1667, 0.5257], ["C", 0.6667, 0.5, 0.5257], ["C", 0.8333, 0.8333, 0.5257], ["C", 0.6667, 1.0, 0.5257], ["C", 0.8333, 0.3333, 0.5257], ["C", 0.0, 0.6667, 0.5257], ["C", 0.0, 0.1667, 0.5257], ["Si", 0.1667, 0.5, 0.4847], ["Si", 0.3333, 0.8333, 0.4847], ["Si", 0.1667, 1.0, 0.4847], ["Si", 0.3333, 0.3333, 0.4847], ["Si", 0.5, 0.6667, 0.4847], ["Si", 0.5, 0.1667, 0.4847], ["Si", 0.6667, 0.5, 0.4847], ["Si", 0.8333, 0.8333, 0.4847], ["Si", 0.6667, 1.0, 0.4847], ["Si", 0.8333, 0.3333, 0.4847], ["Si", 0.0, 0.6667, 0.4847], ["Si", 0.0, 0.1667, 0.4847], ["C", 0.1667, 0.6667, 0.471], ["C", 0.3333, 0.0, 0.471], ["C", 0.1667, 0.1667, 0.471], ["C", 0.3333, 0.5, 0.471], ["C", 0.5, 0.8333, 0.471], ["C", 0.5, 0.3333, 0.471], ["C", 0.6667, 0.6667, 0.471], ["C", 0.8333, 0.0, 0.471], ["C", 0.6667, 0.1667, 0.471], ["C", 0.8333, 0.5, 0.471], ["C", 0.0, 0.8333, 0.471], ["C", 0.0, 0.3333, 0.471], ["Si", 0.1667, 0.6667, 0.4301], ["Si", 0.3333, 0.0, 0.4301], ["Si", 0.1667, 0.1667, 0.4301], ["Si", 0.3333, 0.5, 0.4301], ["Si", 0.5, 0.8333, 0.4301], ["Si", 0.5, 0.3333, 0.4301], ["Si", 0.6667, 0.6667, 0.4301], ["Si", 0.8333, 0.0, 0.4301], ["Si", 0.6667, 0.1667, 0.4301], ["Si", 0.8333, 0.5, 0.4301], ["Si", 0.0, 0.8333, 0.4301], ["Si", 0.0, 0.3333, 0.4301], ["C", 1.0, 0.5, 0.4166], ["C", 0.1667, 0.8333, 0.4166], ["C", 0.0, 0.0, 0.4166], ["C", 0.1667, 0.3333, 0.4166], ["C", 0.3333, 0.6667, 0.4166], ["C", 0.3333, 0.1667, 0.4166], ["C", 0.5, 0.5, 0.4166], ["C", 0.6667, 0.8333, 0.4166], ["C", 0.5, 1.0, 0.4166], ["C", 0.6667, 0.3333, 0.4166], ["C", 0.8333, 0.6667, 0.4166], ["C", 0.8333, 0.1667, 0.4166], ["Si", 1.0, 0.5, 0.3756], ["Si", 0.1667, 0.8333, 0.3756], ["Si", 0.0, 0.0, 0.3756], ["Si", 0.1667, 0.3333, 0.3756], ["Si", 0.3333, 0.6667, 0.3756], ["Si", 0.3333, 0.1667, 0.3756], ["Si", 0.5, 0.5, 0.3756], ["Si", 0.6667, 0.8333, 0.3756], ["Si", 0.5, 1.0, 0.3756], ["Si", 0.6667, 0.3333, 0.3756], ["Si", 0.8333, 0.6667, 0.3756], ["Si", 0.8333, 0.1667, 0.3756], ["C", 0.1667, 0.6667, 0.3619], ["C", 0.3333, 0.0, 0.3619], ["C", 0.1667, 0.1667, 0.3619], ["C", 0.3333, 0.5, 0.3619], ["C", 0.5, 0.8333, 0.3619], ["C", 0.5, 0.3333, 0.3619], ["C", 0.6667, 0.6667, 0.3619], ["C", 0.8333, 0.0, 0.3619], ["C", 0.6667, 0.1667, 0.3619], ["C", 0.8333, 0.5, 0.3619], ["C", 0.0, 0.8333, 0.3619], ["C", 0.0, 0.3333, 0.3619], ["H", 0.1667, 0.6667, 0.3387], ["H", 0.3333, 0.0, 0.3387], ["H", 0.1667, 0.1667, 0.3387], ["H", 0.3333, 0.5, 0.3387], ["H", 0.5, 0.8333, 0.3387], ["H", 0.5, 0.3333, 0.3387], ["H", 0.6667, 0.6667, 0.3387], ["H", 0.8333, 0.0, 0.3387], ["H", 0.6667, 0.1667, 0.3387], ["H", 0.8333, 0.5, 0.3387], ["H", 0.0, 0.8333, 0.3387], ["H", 0.0, 0.3333, 0.3387], ["Si", 0.0026, 0.5046, 0.999], ["Si", 0.1731, 0.8371, 0.9999], ["Si", 0.0051, 0.0044, 0.001], ["Si", 0.1658, 0.3359, 0.9986], ["Si", 0.3382, 0.6695, 0.9993], ["Si", 0.3374, 0.1699, 0.9986], ["Si", 0.5037, 0.4994, 0.9974], ["Si", 0.6724, 0.837, 0.0002], ["Si", 0.5027, 0.0021, 0.9993], ["Si", 0.6692, 0.3343, 0.9986], ["Si", 0.836, 0.6714, 0.0003], ["Si", 0.8362, 0.1678, 0.0022], ["C", 0.1702, 0.6689, 0.0133], ["C", 0.3366, 0.0027, 0.0137], ["C", 0.1697, 0.1718, 0.0132], ["C", 0.336, 0.5003, 0.0121], ["C", 0.5044, 0.8356, 0.0132], ["C", 0.5036, 0.3358, 0.013], ["C", 0.6677, 0.6675, 0.013], ["C", 0.837, 0.0017, 0.0146], ["C", 0.6691, 0.1684, 0.0136], ["C", 0.8355, 0.5036, 0.0128], ["C", 0.0041, 0.8358, 0.0137], ["C", 0.0021, 0.3377, 0.0135], ["Si", 0.1673, 0.667, 0.0542], ["Si", 0.3339, 0.0005, 0.0542], ["Si", 0.1676, 0.1681, 0.0541], ["Si", 0.3339, 0.4996, 0.0536], ["Si", 0.5006, 0.8336, 0.0542], ["Si", 0.5005, 0.3339, 0.0538], ["Si", 0.6663, 0.6662, 0.0542], ["Si", 0.8337, 0.0, 0.055], ["Si", 0.6664, 0.167, 0.0544], ["Si", 0.8335, 0.5005, 0.0541], ["Si", 0.0009, 0.8336, 0.0545], ["Si", 0.0009, 0.3346, 0.0545], ["C", 0.1667, 0.5, 0.0681], ["C", 0.3333, 0.8333, 0.0681], ["C", 0.1667, 1.0, 0.0681], ["C", 0.3333, 0.3333, 0.0681], ["C", 0.5, 0.6667, 0.0681], ["C", 0.5, 0.1667, 0.0681], ["C", 0.6667, 0.5, 0.0681], ["C", 0.8333, 0.8333, 0.0681], ["C", 0.6667, 1.0, 0.0681], ["C", 0.8333, 0.3333, 0.0681], ["C", 0.0, 0.6667, 0.0681], ["C", 0.0, 0.1667, 0.0681], ["Si", 0.1667, 0.5, 0.1091], ["Si", 0.3333, 0.8333, 0.1091], ["Si", 0.1667, 1.0, 0.1091], ["Si", 0.3333, 0.3333, 0.1091], ["Si", 0.5, 0.6667, 0.1091], ["Si", 0.5, 0.1667, 0.1091], ["Si", 0.6667, 0.5, 0.1091], ["Si", 0.8333, 0.8333, 0.1091], ["Si", 0.6667, 1.0, 0.1091], ["Si", 0.8333, 0.3333, 0.1091], ["Si", 0.0, 0.6667, 0.1091], ["Si", 0.0, 0.1667, 0.1091], ["C", 0.1667, 0.6667, 0.1228], ["C", 0.3333, 0.0, 0.1228], ["C", 0.1667, 0.1667, 0.1228], ["C", 0.3333, 0.5, 0.1228], ["C", 0.5, 0.8333, 0.1228], ["C", 0.5, 0.3333, 0.1228], ["C", 0.6667, 0.6667, 0.1228], ["C", 0.8333, 0.0, 0.1228], ["C", 0.6667, 0.1667, 0.1228], ["C", 0.8333, 0.5, 0.1228], ["C", 0.0, 0.8333, 0.1228], ["C", 0.0, 0.3333, 0.1228], ["Si", 0.1667, 0.6667, 0.1637], ["Si", 0.3333, 0.0, 0.1637], ["Si", 0.1667, 0.1667, 0.1637], ["Si", 0.3333, 0.5, 0.1637], ["Si", 0.5, 0.8333, 0.1637], ["Si", 0.5, 0.3333, 0.1637], ["Si", 0.6667, 0.6667, 0.1637], ["Si", 0.8333, 0.0, 0.1637], ["Si", 0.6667, 0.1667, 0.1637], ["Si", 0.8333, 0.5, 0.1637], ["Si", 0.0, 0.8333, 0.1637], ["Si", 0.0, 0.3333, 0.1637], ["C", 1.0, 0.5, 0.1772], ["C", 0.1667, 0.8333, 0.1772], ["C", 0.0, 0.0, 0.1772], ["C", 0.1667, 0.3333, 0.1772], ["C", 0.3333, 0.6667, 0.1772], ["C", 0.3333, 0.1667, 0.1772], ["C", 0.5, 0.5, 0.1772], ["C", 0.6667, 0.8333, 0.1772], ["C", 0.5, 1.0, 0.1772], ["C", 0.6667, 0.3333, 0.1772], ["C", 0.8333, 0.6667, 0.1772], ["C", 0.8333, 0.1667, 0.1772], ["Si", 1.0, 0.5, 0.2182], ["Si", 0.1667, 0.8333, 0.2182], ["Si", 0.0, 0.0, 0.2182], ["Si", 0.1667, 0.3333, 0.2182], ["Si", 0.3333, 0.6667, 0.2182], ["Si", 0.3333, 0.1667, 0.2182], ["Si", 0.5, 0.5, 0.2182], ["Si", 0.6667, 0.8333, 0.2182], ["Si", 0.5, 1.0, 0.2182], ["Si", 0.6667, 0.3333, 0.2182], ["Si", 0.8333, 0.6667, 0.2182], ["Si", 0.8333, 0.1667, 0.2182], ["C", 0.1667, 0.6667, 0.2319], ["C", 0.3333, 0.0, 0.2319], ["C", 0.1667, 0.1667, 0.2319], ["C", 0.3333, 0.5, 0.2319], ["C", 0.5, 0.8333, 0.2319], ["C", 0.5, 0.3333, 0.2319], ["C", 0.6667, 0.6667, 0.2319], ["C", 0.8333, 0.0, 0.2319], ["C", 0.6667, 0.1667, 0.2319], ["C", 0.8333, 0.5, 0.2319], ["C", 0.0, 0.8333, 0.2319], ["C", 0.0, 0.3333, 0.2319], ["H", 0.1667, 0.6667, 0.2551], ["H", 0.3333, 0.0, 0.2551], ["H", 0.1667, 0.1667, 0.2551], ["H", 0.3333, 0.5, 0.2551], ["H", 0.5, 0.8333, 0.2551], ["H", 0.5, 0.3333, 0.2551], ["H", 0.6667, 0.6667, 0.2551], ["H", 0.8333, 0.0, 0.2551], ["H", 0.6667, 0.1667, 0.2551], ["H", 0.8333, 0.5, 0.2551], ["H", 0.0, 0.8333, 0.2551], ["H", 0.0, 0.3333, 0.2551], ["O", 0.1305, 0.3324, 0.9033], ["Nb", 0.4928, 0.1611, 0.6575], ["O", 0.6304, 0.5303, 0.7269], ["Nb", 0.8462, 0.8474, 0.9386], ["O", 0.146, 0.3196, 0.6278], ["O", 0.7232, 0.747, 0.9086], ["O", 0.4703, 0.6524, 0.7576], ["Nb", 0.5036, 0.9388, 0.8706], ["O", 0.4572, 0.7719, 0.6825], ["O", 0.8279, 0.2534, 0.9155], ["O", 0.3013, 0.4686, 0.6824], ["O", 0.5509, 0.2614, 0.9105], ["O", 0.1308, 0.1548, 0.6784], ["O", 0.7761, 0.7079, 0.8451], ["Nb", 0.0035, 0.6752, 0.6569], ["O", 0.564, 0.3567, 0.8423], ["O", 0.7349, 0.8067, 0.7065], ["O", 0.17, 0.6957, 0.9145], ["Nb", 0.2736, 0.4875, 0.8721], ["O", 0.9849, 0.5145, 0.6303], ["O", 0.1535, 0.3438, 0.9624], ["O", 0.843, 0.5416, 0.9154], ["O", 0.9497, 0.0652, 0.9146], ["Mg", 0.6185, 0.16, 0.9372], ["O", 0.4462, 0.5752, 0.8488], ["O", 0.0031, 0.0995, 0.7373], ["Mg", 0.6426, 0.4555, 0.9343], ["O", 0.2827, 0.3031, 0.8645], ["O", 0.5494, 0.4803, 0.8919], ["O", 0.5062, 0.4995, 0.9617], ["O", 0.1452, 0.8308, 0.6293], ["O", 0.9342, 0.1885, 0.7888], ["O", 0.0048, 0.2078, 0.8543], ["O", 0.4654, 0.1085, 0.8599], ["O", 0.3418, 0.999, 0.6787], ["O", 0.4604, 0.9565, 0.7297], ["O", 0.3321, 0.1658, 0.9642], ["Nb", 0.9063, 0.0143, 0.769], ["Mg", 0.1281, 0.2806, 0.7108], ["O", 0.3523, 0.8103, 0.7936], ["O", 0.5024, 0.9985, 0.9643], ["O", 0.8317, 0.0059, 0.67], ["O", 0.3679, 0.5963, 0.9034], ["Mg", 0.1841, 0.0145, 0.9425], ["O", 0.0475, 0.9788, 0.8585], ["O", 0.2364, 0.6911, 0.7311], ["O", 0.063, 0.7587, 0.822], ["Nb", 0.8644, 0.154, 0.8269], ["Nb", 0.3492, 0.8391, 0.7011], ["O", 0.8362, 0.5233, 0.6779], ["Nb", 0.666, 0.7331, 0.7421], ["Nb", 0.0061, 0.1874, 0.6558], ["O", 0.6252, 0.612, 0.6713], ["Nb", 0.9676, 0.2429, 0.9334], ["O", 0.9964, 0.0023, 0.6294], ["O", 0.823, 0.7852, 0.7654], ["O", 0.2553, 0.127, 0.9018], ["O", 0.6617, 0.8102, 0.6307], ["Nb", 0.956, 0.8657, 0.8263], ["O", 0.0069, 0.0023, 0.9654], ["O", 0.8161, 0.3124, 0.8241], ["Mg", 0.5217, 0.9657, 0.7697], ["O", 0.3322, 0.8132, 0.8532], ["O", 0.3444, 0.6722, 0.9641], ["O", 0.3268, 0.6505, 0.6295], ["O", 0.8287, 0.9584, 0.8206], ["O", 0.6546, 0.3227, 0.6299], ["O", 0.1947, 0.4098, 0.7435], ["O", 0.459, 0.3133, 0.6779], ["O", 0.1788, 0.8384, 0.964], ["O", 0.704, 0.8465, 0.9648], ["Mg", 0.341, 0.5106, 0.9436], ["O", 0.6712, 0.3311, 0.9637], ["O", 0.6513, 0.252, 0.6828], ["O", 0.8394, 0.687, 0.6297], ["O", 0.1497, 0.7123, 0.6812], ["O", 0.3328, 0.1533, 0.6301], ["Nb", 0.2661, 0.584, 0.7589], ["O", 0.1683, 0.5441, 0.8492], ["Nb", 0.0088, 0.6556, 0.9341], ["Nb", 0.6366, 0.4572, 0.6907], ["O", 0.5056, 0.0275, 0.6301], ["O", 0.0125, 0.8451, 0.9227], ["O", 0.0029, 0.5119, 0.9634], ["O", 0.8437, 0.1915, 0.6292], ["O", 0.6596, 0.0651, 0.842], ["Nb", 0.6129, 0.2204, 0.8271], ["O", 0.6976, 0.9311, 0.7593], ["O", 0.983, 0.3065, 0.681], ["O", 0.848, 0.1664, 0.9666], ["O", 0.8392, 0.6857, 0.9639], ["O", 0.4648, 0.4934, 0.6279], ["Nb", 0.6238, 0.6657, 0.8706], ["O", 0.6079, 0.8368, 0.8709], ["O", 0.0426, 0.9791, 0.7936], ["O", 0.4885, 0.9646, 0.9091], ["Mg", 0.1623, 0.0098, 0.6565], ["Nb", 0.1057, 0.1436, 0.8838], ["Nb", 0.4559, 0.2744, 0.8794], ["O", 0.546, 0.1384, 0.7923], ["Nb", 0.7961, 0.8252, 0.6629], ["O", 0.9747, 0.8306, 0.6739], ["Nb", 0.2065, 0.7026, 0.8199], ["Mg", 0.3514, 0.8271, 0.94], ["O", 0.145, 0.5462, 0.7925], ["Nb", 0.4243, 0.5959, 0.6581], ["Mg", 0.8322, 0.3386, 0.6571]]}, "structure_after_r2scan": {"lattice_angstrom": [[9.228, 5.328, 0.0], [-9.228, 5.328, 0.0], [0.0, 0.0, 46.152]], "sites_fractional": [["Si", 0.9968, 0.5004, 0.5939], ["Si", 0.1627, 0.8323, 0.5934], ["Si", 0.997, 0.9978, 0.5936], ["Si", 0.1626, 0.3307, 0.5928], ["Si", 0.3298, 0.6625, 0.594], ["Si", 0.3316, 0.1636, 0.5943], ["Si", 0.4931, 0.4964, 0.593], ["Si", 0.6643, 0.8285, 0.5949], ["Si", 0.4998, 0.001, 0.5942], ["Si", 0.6629, 0.3312, 0.5942], ["Si", 0.8306, 0.6675, 0.5941], ["Si", 0.8319, 0.1685, 0.594], ["C", 0.1647, 0.666, 0.5809], ["C", 0.3315, 0.9975, 0.5805], ["C", 0.1654, 0.1642, 0.5804], ["C", 0.3286, 0.4977, 0.5793], ["C", 0.4985, 0.832, 0.5818], ["C", 0.4968, 0.331, 0.5806], ["C", 0.6632, 0.6636, 0.5803], ["C", 0.8299, 0.9987, 0.5812], ["C", 0.6653, 0.1663, 0.5802], ["C", 0.8298, 0.4994, 0.5809], ["C", 0.9972, 0.8325, 0.5797], ["C", 0.9977, 0.3346, 0.58], ["Si", 0.1663, 0.6663, 0.5395], ["Si", 0.3329, 0.9995, 0.5394], ["Si", 0.1668, 0.166, 0.5394], ["Si", 0.3323, 0.4995, 0.539], ["Si", 0.5, 0.8332, 0.5399], ["Si", 0.4994, 0.3327, 0.5395], ["Si", 0.6663, 0.6661, 0.5394], ["Si", 0.8323, 0.9995, 0.5397], ["Si", 0.6666, 0.1666, 0.5394], ["Si", 0.8324, 0.4997, 0.5396], ["Si", 0.9994, 0.8332, 0.5391], ["Si", 0.9995, 0.3339, 0.5392], ["C", 0.1667, 0.5, 0.5257], ["C", 0.3333, 0.8333, 0.5257], ["C", 0.1667, 1.0, 0.5257], ["C", 0.3333, 0.3333, 0.5257], ["C", 0.5, 0.6667, 0.5257], ["C", 0.5, 0.1667, 0.5257], ["C", 0.6667, 0.5, 0.5257], ["C", 0.8333, 0.8333, 0.5257], ["C", 0.6667, 1.0, 0.5257], ["C", 0.8333, 0.3333, 0.5257], ["C", 0.0, 0.6667, 0.5257], ["C", 0.0, 0.1667, 0.5257], ["Si", 0.1667, 0.5, 0.4847], ["Si", 0.3333, 0.8333, 0.4847], ["Si", 0.1667, 1.0, 0.4847], ["Si", 0.3333, 0.3333, 0.4847], ["Si", 0.5, 0.6667, 0.4847], ["Si", 0.5, 0.1667, 0.4847], ["Si", 0.6667, 0.5, 0.4847], ["Si", 0.8333, 0.8333, 0.4847], ["Si", 0.6667, 1.0, 0.4847], ["Si", 0.8333, 0.3333, 0.4847], ["Si", 0.0, 0.6667, 0.4847], ["Si", 0.0, 0.1667, 0.4847], ["C", 0.1667, 0.6667, 0.471], ["C", 0.3333, 0.0, 0.471], ["C", 0.1667, 0.1667, 0.471], ["C", 0.3333, 0.5, 0.471], ["C", 0.5, 0.8333, 0.471], ["C", 0.5, 0.3333, 0.471], ["C", 0.6667, 0.6667, 0.471], ["C", 0.8333, 0.0, 0.471], ["C", 0.6667, 0.1667, 0.471], ["C", 0.8333, 0.5, 0.471], ["C", 0.0, 0.8333, 0.471], ["C", 0.0, 0.3333, 0.471], ["Si", 0.1667, 0.6667, 0.4301], ["Si", 0.3333, 0.0, 0.4301], ["Si", 0.1667, 0.1667, 0.4301], ["Si", 0.3333, 0.5, 0.4301], ["Si", 0.5, 0.8333, 0.4301], ["Si", 0.5, 0.3333, 0.4301], ["Si", 0.6667, 0.6667, 0.4301], ["Si", 0.8333, 0.0, 0.4301], ["Si", 0.6667, 0.1667, 0.4301], ["Si", 0.8333, 0.5, 0.4301], ["Si", 0.0, 0.8333, 0.4301], ["Si", 0.0, 0.3333, 0.4301], ["C", 1.0, 0.5, 0.4166], ["C", 0.1667, 0.8333, 0.4166], ["C", 0.0, 0.0, 0.4166], ["C", 0.1667, 0.3333, 0.4166], ["C", 0.3333, 0.6667, 0.4166], ["C", 0.3333, 0.1667, 0.4166], ["C", 0.5, 0.5, 0.4166], ["C", 0.6667, 0.8333, 0.4166], ["C", 0.5, 1.0, 0.4166], ["C", 0.6667, 0.3333, 0.4166], ["C", 0.8333, 0.6667, 0.4166], ["C", 0.8333, 0.1667, 0.4166], ["Si", 1.0, 0.5, 0.3756], ["Si", 0.1667, 0.8333, 0.3756], ["Si", 0.0, 0.0, 0.3756], ["Si", 0.1667, 0.3333, 0.3756], ["Si", 0.3333, 0.6667, 0.3756], ["Si", 0.3333, 0.1667, 0.3756], ["Si", 0.5, 0.5, 0.3756], ["Si", 0.6667, 0.8333, 0.3756], ["Si", 0.5, 1.0, 0.3756], ["Si", 0.6667, 0.3333, 0.3756], ["Si", 0.8333, 0.6667, 0.3756], ["Si", 0.8333, 0.1667, 0.3756], ["C", 0.1667, 0.6667, 0.3619], ["C", 0.3333, 0.0, 0.3619], ["C", 0.1667, 0.1667, 0.3619], ["C", 0.3333, 0.5, 0.3619], ["C", 0.5, 0.8333, 0.3619], ["C", 0.5, 0.3333, 0.3619], ["C", 0.6667, 0.6667, 0.3619], ["C", 0.8333, 0.0, 0.3619], ["C", 0.6667, 0.1667, 0.3619], ["C", 0.8333, 0.5, 0.3619], ["C", 0.0, 0.8333, 0.3619], ["C", 0.0, 0.3333, 0.3619], ["H", 0.1667, 0.6667, 0.3387], ["H", 0.3333, 0.0, 0.3387], ["H", 0.1667, 0.1667, 0.3387], ["H", 0.3333, 0.5, 0.3387], ["H", 0.5, 0.8333, 0.3387], ["H", 0.5, 0.3333, 0.3387], ["H", 0.6667, 0.6667, 0.3387], ["H", 0.8333, 0.0, 0.3387], ["H", 0.6667, 0.1667, 0.3387], ["H", 0.8333, 0.5, 0.3387], ["H", 0.0, 0.8333, 0.3387], ["H", 0.0, 0.3333, 0.3387], ["Si", 0.0022, 0.5041, 0.0001], ["Si", 0.1729, 0.8339, 0.0005], ["Si", 0.003, 0.0042, 0.0005], ["Si", 0.1648, 0.3336, 0.9996], ["Si", 0.3375, 0.6662, 0.9993], ["Si", 0.3363, 0.1688, 0.999], ["Si", 0.5034, 0.4974, 0.9978], ["Si", 0.672, 0.8347, 0.9999], ["Si", 0.5017, 0.0006, 0.9992], ["Si", 0.6692, 0.3342, 0.9997], ["Si", 0.8355, 0.6687, 0.0007], ["Si", 0.8339, 0.1661, 0.002], ["C", 0.171, 0.6672, 0.0138], ["C", 0.3363, 0.0015, 0.0136], ["C", 0.1682, 0.1695, 0.0134], ["C", 0.3355, 0.4982, 0.0122], ["C", 0.504, 0.8339, 0.0127], ["C", 0.5028, 0.3341, 0.0132], ["C", 0.6675, 0.6662, 0.0129], ["C", 0.8357, 0.0005, 0.0142], ["C", 0.6679, 0.1669, 0.0136], ["C", 0.8351, 0.5025, 0.0136], ["C", 0.0037, 0.8358, 0.013], ["C", 0.0004, 0.3354, 0.0135], ["Si", 0.1677, 0.6668, 0.0545], ["Si", 0.3341, 0.0004, 0.0543], ["Si", 0.167, 0.1673, 0.0543], ["Si", 0.3338, 0.4992, 0.0539], ["Si", 0.5007, 0.8334, 0.0541], ["Si", 0.5003, 0.3335, 0.054], ["Si", 0.6662, 0.6659, 0.0542], ["Si", 0.8335, 0.9998, 0.0549], ["Si", 0.6662, 0.1665, 0.0545], ["Si", 0.8333, 0.5004, 0.0545], ["Si", 0.0008, 0.8339, 0.0544], ["Si", 0.0002, 0.3339, 0.0546], ["C", 0.1667, 0.5, 0.0681], ["C", 0.3333, 0.8333, 0.0681], ["C", 0.1667, 1.0, 0.0681], ["C", 0.3333, 0.3333, 0.0681], ["C", 0.5, 0.6667, 0.0681], ["C", 0.5, 0.1667, 0.0681], ["C", 0.6667, 0.5, 0.0681], ["C", 0.8333, 0.8333, 0.0681], ["C", 0.6667, 1.0, 0.0681], ["C", 0.8333, 0.3333, 0.0681], ["C", 0.0, 0.6667, 0.0681], ["C", 0.0, 0.1667, 0.0681], ["Si", 0.1667, 0.5, 0.1091], ["Si", 0.3333, 0.8333, 0.1091], ["Si", 0.1667, 1.0, 0.1091], ["Si", 0.3333, 0.3333, 0.1091], ["Si", 0.5, 0.6667, 0.1091], ["Si", 0.5, 0.1667, 0.1091], ["Si", 0.6667, 0.5, 0.1091], ["Si", 0.8333, 0.8333, 0.1091], ["Si", 0.6667, 1.0, 0.1091], ["Si", 0.8333, 0.3333, 0.1091], ["Si", 0.0, 0.6667, 0.1091], ["Si", 0.0, 0.1667, 0.1091], ["C", 0.1667, 0.6667, 0.1228], ["C", 0.3333, 0.0, 0.1228], ["C", 0.1667, 0.1667, 0.1228], ["C", 0.3333, 0.5, 0.1228], ["C", 0.5, 0.8333, 0.1228], ["C", 0.5, 0.3333, 0.1228], ["C", 0.6667, 0.6667, 0.1228], ["C", 0.8333, 0.0, 0.1228], ["C", 0.6667, 0.1667, 0.1228], ["C", 0.8333, 0.5, 0.1228], ["C", 0.0, 0.8333, 0.1228], ["C", 0.0, 0.3333, 0.1228], ["Si", 0.1667, 0.6667, 0.1637], ["Si", 0.3333, 0.0, 0.1637], ["Si", 0.1667, 0.1667, 0.1637], ["Si", 0.3333, 0.5, 0.1637], ["Si", 0.5, 0.8333, 0.1637], ["Si", 0.5, 0.3333, 0.1637], ["Si", 0.6667, 0.6667, 0.1637], ["Si", 0.8333, 0.0, 0.1637], ["Si", 0.6667, 0.1667, 0.1637], ["Si", 0.8333, 0.5, 0.1637], ["Si", 0.0, 0.8333, 0.1637], ["Si", 0.0, 0.3333, 0.1637], ["C", 1.0, 0.5, 0.1772], ["C", 0.1667, 0.8333, 0.1772], ["C", 0.0, 0.0, 0.1772], ["C", 0.1667, 0.3333, 0.1772], ["C", 0.3333, 0.6667, 0.1772], ["C", 0.3333, 0.1667, 0.1772], ["C", 0.5, 0.5, 0.1772], ["C", 0.6667, 0.8333, 0.1772], ["C", 0.5, 1.0, 0.1772], ["C", 0.6667, 0.3333, 0.1772], ["C", 0.8333, 0.6667, 0.1772], ["C", 0.8333, 0.1667, 0.1772], ["Si", 1.0, 0.5, 0.2182], ["Si", 0.1667, 0.8333, 0.2182], ["Si", 0.0, 0.0, 0.2182], ["Si", 0.1667, 0.3333, 0.2182], ["Si", 0.3333, 0.6667, 0.2182], ["Si", 0.3333, 0.1667, 0.2182], ["Si", 0.5, 0.5, 0.2182], ["Si", 0.6667, 0.8333, 0.2182], ["Si", 0.5, 1.0, 0.2182], ["Si", 0.6667, 0.3333, 0.2182], ["Si", 0.8333, 0.6667, 0.2182], ["Si", 0.8333, 0.1667, 0.2182], ["C", 0.1667, 0.6667, 0.2319], ["C", 0.3333, 0.0, 0.2319], ["C", 0.1667, 0.1667, 0.2319], ["C", 0.3333, 0.5, 0.2319], ["C", 0.5, 0.8333, 0.2319], ["C", 0.5, 0.3333, 0.2319], ["C", 0.6667, 0.6667, 0.2319], ["C", 0.8333, 0.0, 0.2319], ["C", 0.6667, 0.1667, 0.2319], ["C", 0.8333, 0.5, 0.2319], ["C", 0.0, 0.8333, 0.2319], ["C", 0.0, 0.3333, 0.2319], ["H", 0.1667, 0.6667, 0.2551], ["H", 0.3333, 0.0, 0.2551], ["H", 0.1667, 0.1667, 0.2551], ["H", 0.3333, 0.5, 0.2551], ["H", 0.5, 0.8333, 0.2551], ["H", 0.5, 0.3333, 0.2551], ["H", 0.6667, 0.6667, 0.2551], ["H", 0.8333, 0.0, 0.2551], ["H", 0.6667, 0.1667, 0.2551], ["H", 0.8333, 0.5, 0.2551], ["H", 0.0, 0.8333, 0.2551], ["H", 0.0, 0.3333, 0.2551], ["O", 0.152, 0.2772, 0.9067], ["Nb", 0.496, 0.1542, 0.6567], ["O", 0.6358, 0.5191, 0.7267], ["Nb", 0.8364, 0.8283, 0.9375], ["O", 0.1469, 0.3164, 0.6279], ["O", 0.7123, 0.711, 0.909], ["O", 0.4825, 0.655, 0.756], ["Nb", 0.5068, 0.8946, 0.8704], ["O", 0.4627, 0.7686, 0.6824], ["O", 0.8804, 0.2565, 0.9155], ["O", 0.3048, 0.4645, 0.6815], ["O", 0.5697, 0.2222, 0.9116], ["O", 0.1334, 0.1486, 0.6778], ["O", 0.7764, 0.6667, 0.8447], ["Nb", 0.0071, 0.6711, 0.6565], ["O", 0.5884, 0.3228, 0.8462], ["O", 0.744, 0.7991, 0.7068], ["O", 0.1736, 0.6906, 0.9151], ["Nb", 0.2652, 0.4268, 0.8711], ["O", 0.9889, 0.5119, 0.6301], ["O", 0.1507, 0.3362, 0.963], ["O", 0.8445, 0.531, 0.9155], ["O", 0.9347, 0.0242, 0.9116], ["Mg", 0.6635, 0.1684, 0.943], ["O", 0.4442, 0.5128, 0.8493], ["O", 0.0203, 0.0861, 0.7377], ["Mg", 0.6439, 0.4484, 0.9353], ["O", 0.2917, 0.2468, 0.8657], ["O", 0.548, 0.4392, 0.8945], ["O", 0.5063, 0.4949, 0.962], ["O", 0.1477, 0.8275, 0.6292], ["O", 0.9601, 0.1603, 0.7923], ["O", 0.0382, 0.1899, 0.8565], ["O", 0.4732, 0.0673, 0.8608], ["O", 0.3496, 0.994, 0.6793], ["O", 0.4618, 0.9372, 0.7312], ["O", 0.327, 0.1651, 0.9645], ["Nb", 0.9218, 0.9948, 0.7689], ["Mg", 0.1392, 0.273, 0.7106], ["O", 0.3536, 0.7632, 0.7926], ["O", 0.505, 0.9987, 0.9639], ["O", 0.8335, 0.9998, 0.6707], ["O", 0.3498, 0.548, 0.901], ["Mg", 0.1839, 0.0, 0.9453], ["O", 0.0569, 0.9356, 0.8585], ["O", 0.2373, 0.6732, 0.7303], ["O", 0.0631, 0.7172, 0.8216], ["Nb", 0.8876, 0.1245, 0.8305], ["Nb", 0.3526, 0.8309, 0.7015], ["O", 0.8393, 0.5166, 0.6772], ["Nb", 0.6754, 0.7165, 0.7415], ["Nb", 0.0083, 0.1835, 0.6556], ["O", 0.629, 0.6092, 0.6713], ["Nb", 0.9833, 0.2032, 0.9357], ["O", 0.9957, 0.9975, 0.6294], ["O", 0.8332, 0.7659, 0.7647], ["O", 0.2653, 0.0786, 0.904], ["O", 0.6646, 0.8088, 0.6306], ["Nb", 0.9593, 0.8258, 0.8264], ["O", 0.002, 0.0101, 0.964], ["O", 0.8329, 0.2756, 0.8246], ["Mg", 0.5305, 0.9282, 0.7704], ["O", 0.3351, 0.7751, 0.8516], ["O", 0.3442, 0.6635, 0.9641], ["O", 0.3283, 0.6475, 0.6295], ["O", 0.8384, 0.9286, 0.8246], ["O", 0.6563, 0.3188, 0.6298], ["O", 0.2191, 0.4005, 0.7431], ["O", 0.4625, 0.3084, 0.6778], ["O", 0.1796, 0.8314, 0.9647], ["O", 0.7036, 0.8393, 0.9641], ["Mg", 0.34, 0.4999, 0.9437], ["O", 0.6757, 0.3332, 0.9647], ["O", 0.6533, 0.2438, 0.6822], ["O", 0.8413, 0.6828, 0.6298], ["O", 0.1514, 0.7084, 0.6814], ["O", 0.3355, 0.1496, 0.6301], ["Nb", 0.2744, 0.5736, 0.7583], ["O", 0.1746, 0.4988, 0.8472], ["Nb", 0.0108, 0.6473, 0.9344], ["Nb", 0.6398, 0.4516, 0.6897], ["O", 0.5072, 0.0216, 0.6298], ["O", 0.0127, 0.8373, 0.9235], ["O", 0.004, 0.5172, 0.9649], ["O", 0.8452, 0.1858, 0.6294], ["O", 0.6862, 0.0438, 0.8486], ["Nb", 0.631, 0.1835, 0.8299], ["O", 0.7178, 0.9223, 0.7606], ["O", 0.9855, 0.2998, 0.6814], ["O", 0.8355, 0.1603, 0.9659], ["O", 0.8402, 0.6798, 0.964], ["O", 0.4684, 0.4906, 0.6278], ["Nb", 0.622, 0.6182, 0.8701], ["O", 0.602, 0.7827, 0.8669], ["O", 0.047, 0.9454, 0.7951], ["O", 0.4957, 0.9083, 0.9085], ["Mg", 0.1643, 0.0044, 0.6558], ["Nb", 0.116, 0.0915, 0.8861], ["Nb", 0.4702, 0.2335, 0.8816], ["O", 0.5572, 0.0919, 0.7963], ["Nb", 0.7998, 0.8213, 0.6621], ["O", 0.9786, 0.8276, 0.6735], ["Nb", 0.2047, 0.6585, 0.8197], ["Mg", 0.3529, 0.8213, 0.9412], ["O", 0.139, 0.5123, 0.7905], ["Nb", 0.4275, 0.5933, 0.6574], ["Mg", 0.8345, 0.3341, 0.6568]]}, "definitions": "The barrier for holes is the channel's valence edge less the insulator's, and that for electrons is the insulator's conduction edge less the channel's. By our own rule, the glass's valence edge passes over one filled level for every 20 anions, which in oxides usually puts it 0.2 to 0.7 eV under the highest, and with nitrogen can put it further. Its conduction edge passes over up to as many empty levels that are spread over fewer than ten atoms.", "run_times": ["r²SCAN and HSE06 on the channel's crystal (8 atoms): 8 s on 16 vCPUs (Intel Xeon).", "melt, quench and vibrations of the glass with PET-MAD, 6 runs (104 atoms): 2,151 to 2,569 s each on 4 vCPUs (AMD EPYC).", "r²SCAN relaxation of the glass in the DFT code, 6 runs (104 atoms): 253 to 961 s each on 16 vCPUs (AMD EPYC, Intel Xeon).", "levels of the glass in the DFT code, once with HSE06 and twice with dielectric-dependent PBE0, 6 runs (104 atoms): 271 to 392 s each on 16 vCPUs (AMD EPYC).", "melt and quench of the insulator on the channel with PET-MAD, 10 runs (275 atoms): 616 to 1,737 s each on 16 vCPUs (AMD EPYC, Intel Xeon).", "r²SCAN relaxation of the stack in the DFT code, 10 runs (371 atoms): 213 to 599 s each on 16 vCPUs (AMD EPYC, Intel Xeon)."]}